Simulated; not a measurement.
{"formula": "Ca4AgInN2", "space_group": "Amm2", "property": "plasma frequency and Fermi velocity", "method": {"name": "r²SCAN", "program": "The DFT code and BoltzTraP2 26.3.1", "known_error": "In our tests on 28 metals, its plasma frequencies missed the measured ones by 13% in the median and were mostly too high, most of all in the magnets Fe and FeSn, at 1.7 and 2.6 times the measured."}, "notes": ["BoltzTraP2 interpolated the bands from 600 irreducible k-points. The sums over the Fermi surface are at 300 K, without spin–orbit coupling. The plasma frequency is Drude's, unscreened. All electrons are taken to have one mean free path λ, which isn't calculated. Correlations that make electrons heavier are left out."], "structure": {"cell": {"a": 4.987, "b": 3.515, "c": 19.474}, "sites": [["Ca", "2a", 0, 0, 0], ["Ca", "2a", 0, 0, 0.1649], ["Ca", "2b", 0.5, 0, 0.3972], ["Ca", "2b", 0.5, 0, 0.5637], ["Ag", "2a", 0, 0, 0.8126], ["In", "2b", 0.5, 0, 0.7487], ["N", "2a", 0, 0, 0.5833], ["N", "2b", 0.5, 0, 0.9785]], "relaxed_in": "r²SCAN", "starting_structure": "a calculated one from the Open Quantum Materials Database"}, "values": {"plasma_frequency_eV": 2.27, "rms_fermi_velocity_1e5_m_per_s": 4.2, "resistivity_times_mean_free_path_1e-16_ohm_m2": 48.1, "lowest_plasma_frequency_eV": 0.74, "highest_plasma_frequency_eV": 3.16, "resistivity_times_mean_free_path_along_best_axis_1e-16_ohm_m2": 28.7, "resistivity_times_mean_free_path_along_worst_axis_1e-16_ohm_m2": 254}, "ground_state": {"method": "r²SCAN", "program": "dft", "energy_above_hull_meV_per_atom": 31, "magnetic_order": "none"}, "notes_on_the_results": {"notes": ["The plasma frequency is 3.16 eV along b, 2.23 along a and 0.74 along c, with a root mean square of 2.27. On their own k-mesh, these sums have 0.24 states per eV and atom at the Fermi level.", "The resistivity times λ is 28.7 × 10⁻¹⁶ Ω m² along b, 42.3 along a and 254 along c, with a harmonic mean of 48.1."]}, "run_times": {"this_property": ["r²SCAN single point with band energies (8 atoms, 336 k-points, bands at 96 k-points): 37 s on 4 vCPUs (AMD EPYC).", "r²SCAN single point with band energies, 4 runs (8 atoms, 336 k-points): from 13 s (bands at 239 k-points) to 20 s (bands at 320 k-points) on 16 vCPUs (AMD EPYC), summing to 66 s.", "BoltzTraP2, band interpolation and Boltzmann transport, 3 runs (8 atoms): from 3 s (2 bands, 96 irreducible k-points) to 5 s (3 bands, 600 irreducible k-points) on 4 vCPUs (AMD EPYC), summing to 11 s.", "Together these used 21 vCPU-minutes."]}}